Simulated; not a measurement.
{"formula": "BiSb9", "space_group": "Cm", "property": "electric field gradients and quadrupole couplings", "method": {"name": "r²SCAN+rVV10", "program": "dft", "known_error": "In our tests on 74 crystals, 83 quadrupole couplings of various elements lay typically 10% from the measured ones, and within 25% four times in five, though small ones can be far off."}, "notes": ["The gradients are for atoms at rest. Vzz is the tensor's principal value of largest size. A coupling is the size of eQVzz/h, for the isotope's tabulated quadrupole moment Q (Stone, IAEA, INDC(NDS)-0833, 2021, and for Bi arXiv:2503.19488). A site's number counts its element's sites in the structure's order. The gradients are calculated with harder PAW data than usual, which can change the gradients at elements other than Bi by about a tenth.", "Spin–orbit coupling is left out, which can move the gradients at and beside Bi and Sb. In our tests it moved some heavy elements' by next to nothing, and Bi's in Bi₂Se₃ by over half."], "caution": "Some of these results are doubtful; see the notes after them.", "values": {"sites": {"Bi": {"Vzz_1e21_V_per_m2": -7.9, "asymmetry": 0.88, "Vzz_axis": "at 51° to its shortest bond (to Sb)", "isotope": "209Bi", "quadrupole_coupling_size_MHz": 80.6, "highest_NQR_line_MHz": 12.6}, "Sb1": {"Vzz_1e21_V_per_m2": -8.61, "asymmetry": 0.56, "isotope": "121Sb", "quadrupole_coupling_size_MHz": 113, "highest_NQR_line_MHz": 32.2}, "Sb2": {"Vzz_1e21_V_per_m2": -6.74, "asymmetry": 0.04, "isotope": "121Sb", "quadrupole_coupling_size_MHz": 88.5, "highest_NQR_line_MHz": 26.5}, "Sb3": {"Vzz_1e21_V_per_m2": -6.44, "asymmetry": 0.19, "isotope": "121Sb", "quadrupole_coupling_size_MHz": 84.6, "highest_NQR_line_MHz": 25.2}, "Sb4": {"Vzz_1e21_V_per_m2": -6.86, "asymmetry": 0.51, "isotope": "121Sb", "quadrupole_coupling_size_MHz": 90.1, "highest_NQR_line_MHz": 25.8}, "Sb5": {"Vzz_1e21_V_per_m2": -6.37, "asymmetry": 0.13, "isotope": "121Sb", "quadrupole_coupling_size_MHz": 83.7, "highest_NQR_line_MHz": 25.0}}}, "structure": {"cell": {"a": 7.53, "b": 21.748, "c": 4.566, "beta": 123.28}, "sites": [["Bi", "2a", 0, 0, 0], ["Sb", "2a", 0.4757, 0, 0.4046], ["Sb", "4b", 0.0064, 0.3996, 0.0105], ["Sb", "4b", 0.4695, 0.1993, 0.4065], ["Sb", "4b", 0.4684, 0.3971, 0.407], ["Sb", "4b", 0.5056, 0.2987, 0.0113]], "relaxed_in": "r²SCAN+rVV10", "starting_structure": "a guess, made by putting other elements into another crystal's structure, and relaxing or resizing it with learned potentials"}, "ground_state": {"method": "r²SCAN+rVV10", "program": "dft", "energy_above_hull_meV_per_atom": 3, "magnetic_order": "none"}, "notes_on_the_results": {"notes": ["By Löwdin's projections, Bi's p orbital along the axis of Vzz holds 1.04 electrons, and the two across it 0.99 each on average. These counts move charge from anions to cations, so they compare only between sites with like neighbours, and to about 0.03 electron. In our tests an imbalance of under 0.2 electron followed the gradient poorly.", "At Sb1, Sb2, Sb3, Sb4 and Sb5, a coarser mesh of k-points may change the gradient by up to a quarter, or by 0.04 × 10²¹ V/m² where it is small.", "Where the asymmetry is near 1, Vzz's sign and axis say little."]}, "run_times": {"this_property": ["r²SCAN+rVV10 single point with electric field gradients, 2 runs (10 atoms, 800 eV cutoff): 2.5 min (640 k-points) and 4.4 min (1,320 k-points) on 16 vCPUs (AMD EPYC).", "r²SCAN+rVV10 single point (10 atoms, 297 k-points): 44 s on 16 vCPUs (AMD EPYC).", "Together these used 2.1 vCPU-hours."]}}